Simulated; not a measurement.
{"formula": "Ti3VGa2N2", "space_group": "P3m1", "property": "plasma frequency and Fermi velocity", "method": {"name": "r²SCAN", "program": "The DFT code and BoltzTraP2 26.3.1", "known_error": "In our tests on 28 metals, its plasma frequencies missed the measured ones by 13% in the median and were mostly too high, most of all in the magnets Fe and FeSn, at 1.7 and 2.6 times the measured."}, "notes": ["BoltzTraP2 interpolated the bands from 279 irreducible k-points. The sums over the Fermi surface are at 300 K, without spin–orbit coupling, averaged over magnetic domains. The plasma frequency is Drude's, unscreened. All electrons are taken to have one mean free path λ, which isn't calculated. Correlations that make electrons heavier are left out.", "These are the figures of the magnetic order that is given, and can change much with that order.", "The remaining notes are on the crystal's structure and ground state.", "r²SCAN can give a metal moments that are too large, or that the real one lacks, and can choose the wrong order."], "values": {"plasma_frequency_eV": 2.57, "rms_fermi_velocity_1e5_m_per_s": 2.88, "resistivity_times_mean_free_path_1e-16_ohm_m2": 23.3, "lowest_plasma_frequency_eV": 1.42, "highest_plasma_frequency_eV": 2.98, "resistivity_times_mean_free_path_along_best_axis_1e-16_ohm_m2": 18.2, "resistivity_times_mean_free_path_along_worst_axis_1e-16_ohm_m2": 53.3}, "structure": {"cell": {"a": 2.975, "c": 13.148}, "sites": [["Ti", "1a", 0, 0, 0], ["Ti", "1a", 0, 0, 0.3298], ["Ti", "1b", "1/3", "2/3", 0.5069], ["V", "1b", "1/3", "2/3", 0.8305], ["Ga", "1a", 0, 0, 0.6719], ["Ga", "1b", "1/3", "2/3", 0.165], ["N", "1c", "2/3", "1/3", 0.4181], ["N", "1c", "2/3", "1/3", 0.9136]], "relaxed_in": "r²SCAN", "starting_structure": "a calculated one, made by putting other elements into a structure from the Materials Project or the Crystallography Open Database and relaxing it with the learned potential PET-OMat"}, "ground_state": {"method": "r²SCAN", "program": "dft", "energy_above_hull_meV_per_atom": 24, "magnetic_order": "antiferromagnetic"}, "notes_on_the_results": {"notes": ["The plasma frequency is 2.98 eV in the ab plane and 1.42 along c, with a root mean square of 2.57. On their own k-mesh, these sums have 0.38 states per eV and atom at the Fermi level.", "The resistivity times λ is 18.2 × 10⁻¹⁶ Ω m² in the ab plane and 53.3 along c, with a harmonic mean of 23.3."]}, "run_times": {"this_property": ["r²SCAN single point with band energies, 3 runs (16 atoms, 432 k-points, spin-polarised): from 76 s (bands at 110 k-points) to 97 s (bands at 279 k-points) on 16 vCPUs (AMD EPYC), summing to 4.4 min.", "BoltzTraP2, band interpolation and Boltzmann transport, 2 runs (16 atoms, 14 bands): 4 s (279 irreducible k-points) and 5 s (110 irreducible k-points) on 4 vCPUs (Intel Xeon).", "Together these used 71 vCPU-minutes."]}}